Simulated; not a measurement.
{"formula": "RbCuZrS3", "space_group": "Cmcm", "property": "formation and cohesive energy", "units": {"formation energy": "eV per atom", "cohesive energy": "eV per atom"}, "notes": ["These energies are for 0 K, without zero-point motion, and without spin–orbit coupling unless their method names it.", "The starting structure is a calculated one from the Alexandria database, with 12 atoms in the primitive cell.", "A method without structure_from relaxed the crystal itself. Its time sums all of its runs on this crystal, with any search of magnetic orders. A method with structure_from starts from that ground state, whose runs its time leaves out, and so does one with relaxed_again_from, which then relaxes the crystal by its own method. Runs on elements and free atoms, which many crystals share, are mostly left out too. Machines differ, so like runs' times can differ severalfold. K-points are counted before symmetry."], "calculated": {"the local density approximation": [{"method": "LDA", "program": "our DFT code", "notes": ["Its PAW files were made for PBE, and in tests two programs' LDA formation energies typically differed by 0.01 eV per atom, and by 0.02 in oxides."], "values": {"formation energy": -1.374}, "vCPU_hours": 0.087, "longest_run": "Our DFT code, LDA relaxation (12 atoms, 80 k-points, 6 steps): 12 s on 4 vCPUs (AMD EPYC)"}], "GGAs": [{"method": "BLYP", "program": "our DFT code", "values": {"formation energy": -1.331}, "vCPU_hours": 0.089, "longest_run": "Our DFT code, BLYP relaxation (12 atoms, 80 k-points, 6 steps): 14 s on 4 vCPUs (AMD EPYC)"}, {"method": "PBE", "program": "VASP 6.6.1", "values": {"formation energy": -1.287}}, {"method": "PBE", "program": "our DFT code", "values": {"formation energy": -1.291}, "vCPU_hours": 0.073, "longest_run": "Our DFT code, PBE single point with band energies (12 atoms, 96 k-points, bands at 99 k-points): 12 s on 4 vCPUs (AMD EPYC)"}, {"method": "PBEsol", "program": "our DFT code", "values": {"formation energy": -1.33}, "vCPU_hours": 0.086, "longest_run": "Our DFT code, PBEsol relaxation (12 atoms, 80 k-points, 6 steps): 13 s on 4 vCPUs (AMD EPYC)"}, {"method": "PBEsol", "program": "VASP 6.6.1", "values": {"formation energy": -1.327}}, {"method": "revPBE", "program": "our DFT code", "values": {"formation energy": -1.23}, "vCPU_hours": 0.079, "longest_run": "Our DFT code, revPBE relaxation (12 atoms, 80 k-points, 6 steps): 14 s on 4 vCPUs (AMD EPYC)"}, {"method": "RPBE", "program": "our DFT code", "values": {"formation energy": -1.222}, "vCPU_hours": 0.081, "longest_run": "Our DFT code, RPBE relaxation (12 atoms, 80 k-points, 6 steps): 14 s on 4 vCPUs (AMD EPYC)"}], "GGAs with dispersion forces": [{"method": "BEEF-vdW", "program": "VASP 6.6.1", "values": {"formation energy": -1.302}}, {"method": "optB86b-vdW", "program": "VASP 6.6.1", "values": {"formation energy": -1.378}}, {"method": "optB88-vdW", "program": "VASP 6.6.1", "values": {"formation energy": -1.413}}, {"method": "PBE+D3", "program": "our DFT code", "values": {"formation energy": -1.331}, "vCPU_hours": 0.087, "longest_run": "Our DFT code, PBE+D3 relaxation (12 atoms, 80 k-points, 6 steps): 12 s on 4 vCPUs (AMD EPYC)"}, {"method": "rev-vdW-DF2", "program": "VASP 6.6.1", "values": {"formation energy": -1.369}}, {"method": "revPBE+D3", "program": "our DFT code", "values": {"formation energy": -1.321}, "vCPU_hours": 0.093, "longest_run": "Our DFT code, revPBE+D3 relaxation (12 atoms, 80 k-points, 6 steps): 13 s on 4 vCPUs (AMD EPYC)"}, {"method": "rVV10", "program": "VASP 6.6.1", "values": {"formation energy": -1.338}}, {"method": "vdW-DF-cx", "program": "VASP 6.6.1", "values": {"formation energy": -1.366}}, {"method": "vdW-DF2", "program": "VASP 6.6.1", "values": {"formation energy": -1.4}}, {"method": "vdW-DF3-opt2", "program": "VASP 6.6.1", "values": {"formation energy": -1.376}}], "meta-GGAs": [{"method": "LAK", "program": "VASP 6.6.1", "values": {"formation energy": -1.503}}, {"method": "MS2", "program": "VASP 6.6.1", "values": {"formation energy": -1.37}}, {"method": "revTPSS", "program": "VASP 6.6.1", "notes": ["In our tests this functional took one or more elements, which it isn't run on, to energies that seem too low by over 0.1 eV per atom. A compound could do the same."], "values": {"formation energy": -1.307}}, {"method": "r²SCAN", "program": "our DFT code", "values": {"formation energy": -1.494, "cohesive energy": 4.69}, "vCPU_hours": 0.34, "longest_run": "Our DFT code, r²SCAN single point with band energies (12 atoms, 120 k-points, bands at 118 k-points): 53 s on 16 vCPUs (Intel Xeon)", "notes_on_the_results": {"notes": ["Its formation energy is from bcc Rb (space group Im-3m), fcc Cu (space group Fm-3m), ω-Zr (space group P6/mmm, lower in r²SCAN than its usual form) and orthorhombic S₈ (space group Fddd)."]}}, {"method": "r²SCAN", "program": "VASP 6.6.1", "values": {"formation energy": -1.499, "cohesive energy": 4.68}, "notes_on_the_results": {"notes": ["Its formation energy is from bcc Rb (space group Im-3m), fcc Cu (space group Fm-3m), ω-Zr (space group P6/mmm, lower in r²SCAN than its usual form) and orthorhombic S₈ (space group Fddd)."]}}, {"method": "r²SCAN", "program": "ABINIT 10.8.3", "values": {"formation energy": -1.498}, "notes_on_the_results": {"notes": ["Its formation energy is from bcc Rb (space group Im-3m), fcc Cu (space group Fm-3m), ω-Zr (space group P6/mmm, lower in r²SCAN than its usual form) and orthorhombic S₈ (space group Fddd)."]}}, {"method": "r²SCAN+D3", "program": "our DFT code", "values": {"formation energy": -1.503}, "vCPU_hours": 0.12, "longest_run": "Our DFT code, r²SCAN+D3 single point (12 atoms, 48 k-points, spin-polarised): 10 s on 4 vCPUs (AMD EPYC)"}, {"method": "r²SCAN+D4", "program": "our DFT code", "values": {"formation energy": -1.491}, "vCPU_hours": 0.13, "longest_run": "Our DFT code, r²SCAN+D4 single point (12 atoms, 192 k-points): 11 s on 4 vCPUs (AMD EPYC)"}, {"method": "r²SCAN+rVV10", "program": "our DFT code", "values": {"formation energy": -1.506, "cohesive energy": 4.87}, "vCPU_hours": 0.12, "longest_run": "Our DFT code, r²SCAN+rVV10 single point (12 atoms, 192 k-points): 11 s on 4 vCPUs (AMD EPYC)", "notes_on_the_results": {"notes": ["Its formation energy is from bcc Rb (space group Im-3m), fcc Cu (space group Fm-3m), ω-Zr (space group P6/mmm, lower in r²SCAN+rVV10 than its usual form) and orthorhombic S₈ (space group Fddd)."]}}], "hybrid functionals": [{"method": "B3LYP", "program": "our DFT code", "values": {"formation energy": -1.476}, "vCPU_hours": 1.9, "longest_run": "Our DFT code, B3LYP single point (12 atoms, 48 k-points, spin-polarised): 1.7 min on 16 vCPUs (AMD EPYC)"}, {"method": "HSE06", "program": "our DFT code", "values": {"formation energy": -1.44}, "vCPU_hours": 3.0, "longest_run": "Our DFT code, HSE06 single point (12 atoms, 48 k-points, spin-polarised): 4.7 min on 16 vCPUs (Intel Xeon)"}, {"method": "HSE06+D3", "program": "our DFT code", "values": {"formation energy": -1.487}, "vCPU_hours": 1.6, "longest_run": "Our DFT code, HSE06+D3 single point (12 atoms, 48 k-points, spin-polarised): 2.6 min on 16 vCPUs (Intel Xeon)"}, {"method": "HSEsol", "program": "our DFT code", "values": {"formation energy": -1.471}, "vCPU_hours": 4.2, "longest_run": "Our DFT code, HSEsol relaxation (12 atoms, 48 k-points, 5 steps): 5.8 min on 16 vCPUs (Intel Xeon)"}, {"method": "PBE0", "program": "our DFT code", "values": {"formation energy": -1.454}, "vCPU_hours": 1.8, "longest_run": "Our DFT code, PBE0 single point (12 atoms, 48 k-points, spin-polarised): 97 s on 16 vCPUs (AMD EPYC)"}, {"method": "r²SCAN0", "program": "our DFT code", "values": {"formation energy": -1.584}, "vCPU_hours": 1.7, "longest_run": "Our DFT code, r²SCAN0 single point (12 atoms, 48 k-points, spin-polarised): 1.7 min on 16 vCPUs (AMD EPYC)"}, {"method": "r²SCANh", "program": "our DFT code", "values": {"formation energy": -1.532}, "vCPU_hours": 2.5, "longest_run": "Our DFT code, r²SCANh single point (12 atoms, 48 k-points, spin-polarised): 3.7 min on 16 vCPUs (Intel Xeon)"}]}, "without_a_value": [{"methods": ["SCAN in VASP"], "why": "Our set-up doesn't run it."}, {"methods": ["AM05 in VASP"], "why": "It ran, and gave no value of this that we count. Its report says: Elemental Zr couldn't be calculated in AM05, so there is no formation energy."}, {"methods": ["r²SCAN-L in VASP"], "why": "Our set-up doesn't run it."}, {"methods": ["OFR2 in VASP"], "why": "Our set-up doesn't run it."}]}